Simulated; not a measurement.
{"formula": "ZrSi2", "space_group": "Cmcm", "property": "Seebeck coefficient against doping and temperature", "of": {"carriers": "electrons"}, "method": {"name": "Boltzmann equation at a constant relaxation time, on HSE06's bands with spin–orbit coupling, as our own script fitted them to its levels and r²SCAN's", "program": "The DFT code and BoltzTraP2 26.3.1", "known_error": "In our tests on five undoped semimetals at 300 K, it had the wrong sign in two, and missed the measured coefficients by 8 to 79 μV/K, while it gave another, Fe₂VAl, a false gap of about 1 eV. In later tests with the DFT code on ScAs and WSi₂, whose bands overlap by over 1 eV, it had the right signs, and missed their small coefficients by up to 7 μV/K. Our only test on a doped crystal whose bands overlap by over 0.1 eV in r²SCAN was Cu₃SbSe₄, which is really a semiconductor, and there it missed measured coefficients by up to 370 μV/K."}, "notes": ["Each mass is that of one parabolic band with as many electrons and the same conductivity or Seebeck coefficient. Those are of the electrons alone, and count the undoped crystal's own among them.", "The values without an axis are for grains of all orientations side by side.", "While one sign of carrier conducts, the coefficient depends on how the relaxation time changes with energy, and not on its length. The second set of values has scattering in proportion to the density of states, which in doped crystals missed measurements by more, nearly always falling short, and sometimes had the wrong sign. Among undoped semimetals it had the measured sign in CoSi, NbP, NbAs, TaAs and ScAs, but on r²SCAN's bands not in Fe₂VAl.", "Doping only moves the Fermi level in the static crystal's bands, which is crude at 10²¹ per cm³. Phonon drag and polarons are left out, and whether the crystal can be so doped or so heated isn't calculated."], "caution": "Some of these results are doubtful; see the notes after them.", "structure": {"cell": {"a": 3.687, "b": 14.87, "c": 3.666}, "sites": [["Zr", "4c", 0, 0.1059, 0.25], ["Si", "4c", 0, 0.4483, 0.25], ["Si", "4c", 0, 0.7497, 0.25]], "relaxed_in": "r²SCAN", "starting_structure": "a measured one from the Crystallography Open Database"}, "values": {"seebeck_coefficient_microvolt_per_K": null}, "ground_state": {"method": "r²SCAN", "program": "dft", "energy_above_hull_meV_per_atom": 0, "magnetic_order": "none"}, "notes_on_the_results": {"notes": ["The interpolation misses further points by about 24 meV, which is more than our check allows. So the figures are only a guide, and aren't counted as this crystal's values.", "The bands are r²SCAN's, corrected by a fit to HSE06's own levels at 93 k-points. Near the edges the fit misses a point that is left out of it by about 8 meV, on average.", "The bands have an overlap of 1.26 eV, against an overlap of 1.15 eV in r²SCAN with spin–orbit coupling. A narrow gap or an overlap can change much with the method, and these results with it.", "Within 0.3 eV of their bottom, the conduction bands have minima at the zone-boundary point k = (0.5, 0.5, 0) (2 valleys), at a point near k = (0.37, 1, 0.09) (4 valleys, 0.07 eV higher), at a point near k = (0, 1, 0.44) (2 valleys, 0.08 eV higher), at a point near k = (0.04, 0, 0.28) (4 valleys, 0.15 eV higher) and further off at other points. Here k is in the reciprocal axes of the conventional cell. Valleys with a barrier of under 15 meV between them count as one.", "BoltzTraP2 interpolated the bands from 814 k-points that symmetry leaves distinct, and misses further points in and around the overlap by about 24 meV.", "If the real crystal has a gap, even HSE06 may leave it too narrow or closed, since the structure was relaxed without one, which can move the bonds that set it.", "The undoped crystal's own electrons and holes change the coefficient by 10 μV/K or more up to 10²¹ per cm³ at 300 K, up to 10²¹ at 600 K and up to 10²¹ at 900 K, and the second set's often at heavier doping and lower temperature too. Those values hang on the overlap, and on giving electrons and holes the same relaxation time.", "The undoped values hang on the overlap, and the coefficient above all on the assumption that electrons and holes have the same relaxation time. At 300, 600 and 900 K the two sets disagree even in its sign, so the bands alone don't settle it.", "The highest power factor is sought among the dopings of 10¹⁷ to 10²¹ per cm³ that give the coefficient the carriers' own sign, and leave the Fermi level within 0.5 eV of the overlap. At 300, 600 and 900 K it is still rising at one of those limits. At 300, 600 and 900 K its coefficient is under 100 μV/K in size, so the carriers' own conduction of heat would leave a poor thermoelectric."]}, "run_times": {"this_property": ["r²SCAN+SOC single point with band energies, 9 runs (6 atoms, 512 k-points): from 7 s (bands at 2 k-points) to 14 s (bands at 215 k-points) on 16 vCPUs (AMD EPYC), summing to 97 s.", "Gaussian-process model of a hybrid's correction to the bands, 4 runs: 1 s each on 4 vCPUs (Intel Xeon), summing to 4 s.", "HSE06+SOC single point with band energies, 3 runs (6 atoms, 100 k-points, light settings): from 3.9 min (bands at 20 k-points) to 8.0 min (bands at 26 k-points) on 16 vCPUs (AMD EPYC), summing to 17 min.", "BoltzTraP2, band interpolation and Boltzmann transport (6 atoms, 8 bands, 814 irreducible k-points): 36 s on 4 vCPUs (Intel Xeon).", "BoltzTraP2, band interpolation and search for valleys (6 atoms, 8 bands, 814 irreducible k-points): 30 s on 4 vCPUs (Intel Xeon).", "Together these used 5.1 vCPU-hours."]}}